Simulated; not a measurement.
{"formula": "GaAl7N8", "space_group": "Cm", "property": "a dopant's or impurity's charge states, levels and formation energy", "of": {"defect": "Zr on Al's site", "site": ["Al", "4b", 0.3348, 0.2494, 0.1681]}, "series": ["Guests on Al's site in GaAl7N8 (Cm)", "Zr on Al's site in different crystals"], "results": {"r²SCAN": {"method": {"name": "r²SCAN supercell at one k-point, searched from several starting structures in PBEsol, corrected for its size, and set against HSE06's band edges, with the energies of the states that are stable or nearly so from a larger supercell of 128 atoms", "program": "VASP 6.6.1 for the supercells and the alignment of the band edges, and our DFT code for the host's permittivities, gap in HSE06 and competing phases, with our own scripts for the search, the relaxations and the size correction", "known_error": "As it's run here, against 33 measured levels of 4d and 5d metals on a site (21 in Si or Ge), this method was 0.18 eV off on average, or 14% of the gap (35% at worst), and mostly too high, where guessing mid-gap is 26% off. Any that it didn't find in the gap (5) count as at its edge. That passed our mark. As it's run here, 16 levels of single donors were 0.12 eV from measured ones on average, or 39% of their mean depth. It gave no value for 4 more, which may be the harder ones. The tests of the method as it's run here weren't blind: the calculation, and our rules for which values count, were refined after results on those cases had been seen, though nothing was fitted to them. With earlier builds and no larger supercell, a blind test missed our pass mark on 20 donors, whose depths were 0.15 eV from measured ones on average (75% of the mean depth). Formation energies were checked only for 8 interstitial 3d metals in Si, and were 0.43 eV (16%) from measured ones on average, and mostly too low.", "formation_energies": "They are VASP's, all lowered by 0.03 eV, which is our DFT code's difference from it on single points at a charge of +1, each with its own elements. That is because VASP's PAW files here are lighter."}, "values": {"host_band_gap_in_HSE06_eV": 5.23, "stable_charges": [1, 0], "further_charges_may_be_stable": true, "transition_levels": [{"charges": "+1/0", "above_valence_band_eV": null, "below_conduction_band_eV": null}], "formation_energy_with_fermi_level_at_valence_band_top_eV": {"+1": -1.17, "0": null, "-1": 8.69, "-2": 13.88}, "formation_energy_with_fermi_level_in_mid_gap_eV": 1.44, "growth_for_these_energies": {"favours_the_defect": "most", "chemical_potentials_from_elements_at_0_K_eV": {"Zr": -2.88, "Al": -2.23}, "in_equilibrium_with": ["solid AlN from the Materials Project", "solid ZrN from our own calculations"]}, "unpaired_electrons": {"+1": 0, "0": 1}}, "bader_charges": {"method": "Bader's partition of r²SCAN's density in our DFT code, on VASP's structures and spins, in units of e. They are usually much smaller than formal charges.", "by_the_cell's_charge": {"+1": {"guest": 2.32, "atom_that_it_replaces": 2.5, "nearest_neighbours": [{"element": "N", "count": 4, "mean_charge": -2.17, "in_the_perfect_crystal": -2.4}]}}}, "second_code": {"method": "Our DFT code repeated the stable states in r²SCAN as single points on VASP's structures and spins, with its own PAW files and its own energies of the elements. It then searched each for a lower electronic state, with the spin free and the atoms held. The structures, the band edges, any change in a larger supercell and any hydrogen-like estimate are taken from the first calculation, so those aren't checked. For a localised carrier only the closed shell at its structure was repeated, since its energy is taken from that.", "formation_energy_from_the_elements_in_mid_gap": {"VASP_eV": 0.82, "dft_eV": 0.79, "difference_as_percent": -4.0}, "search_by_charge": {"+1": "It found no state more than 0.05 eV lower."}}}, "HSE06": {"method": {"name": "HSE06 supercell at one k-point, with the atoms relaxed from where r²SCAN left them after a search in PBEsol, and corrected for its size, with r²SCAN's changes of energy in a larger supercell of 128 atoms", "program": "Our DFT code, after the semilocal runs in VASP 6.6.1, with our own scripts for the search, the relaxations and the size correction", "known_error": "As it's run here, against 33 measured levels of 4d and 5d metals on a site (21 in Si or Ge), this method was 0.12 eV off on average, or 10% of the gap (32% at worst), and mostly too high, where guessing mid-gap is 26% off. Any that it didn't find in the gap (6) count as at its edge. That passed our mark. As it's run here, 19 levels of single donors were 0.10 eV from measured ones on average, or 32% of their mean depth. It gave no value for 1 more, which may be the harder ones. The tests of the method as it's run here weren't blind: the calculation, and our rules for which values count, were refined after results on those cases had been seen, though nothing was fitted to them. With an earlier build of VASP, no larger supercell and the atoms held, a blind test missed our pass mark on 20 donors, whose depths were 0.13 eV from measured ones on average (59% of the mean depth)."}, "values": {"host_band_gap_eV": 5.23, "stable_charges": [1, 0, -2], "further_charges_may_be_stable": true, "transition_levels": [{"charges": "+1/0", "above_valence_band_eV": 4.52, "below_conduction_band_eV": 0.71}, {"charges": "0/-2", "above_valence_band_eV": 5.18, "below_conduction_band_eV": 0.05}], "capture_of_a_carrier": {"charge_before": 0, "captures": "hole", "zero_phonon_line_eV": 4.52, "relaxation_energy_eV": 0.77, "mean_phonon_energy_meV": 76, "huang_rhys_factor": 10.1, "classical_barrier_to_nonradiative_capture_eV": 4.58, "emission_peak_if_radiative_eV": 3.75, "emission_width_at_300_K_eV": 0.6}}}, "DD-RSH-CAM": {"method": {"name": "DD-RSH-CAM supercell at one k-point, with the atoms relaxed from where r²SCAN left them after a search in PBEsol, and corrected for its size, with r²SCAN's changes of energy in a larger supercell of 128 atoms", "program": "Our DFT code, after the semilocal runs in VASP 6.6.1, with our own scripts for the search, the relaxations and the size correction", "known_error": "As it's run here, against 31 measured levels of 4d and 5d metals on a site (21 in Si or Ge), this method was 0.17 eV off on average, or 13% of the gap (32% at worst), and mostly too high, where guessing mid-gap is 25% off. Any that it didn't find in the gap (6) count as at its edge. That passed our mark. It gave no value for 2 more. As it's run here, 20 levels of single donors were 0.15 eV from measured ones on average, or 50% of their mean depth, and mostly too deep. The tests of the method as it's run here weren't blind: the calculation, and our rules for which values count, were refined after results on those cases had been seen, though nothing was fitted to them. With an earlier build of VASP, no larger supercell and the atoms held, a blind test missed our pass mark on 17 donors, whose depths were 0.19 eV from measured ones on average (79% of the mean depth)."}, "values": {"host_band_gap_eV": 5.99, "stable_charges": [1, 0, -1, -2], "further_charges_may_be_stable": true, "transition_levels": [{"charges": "+1/0", "above_valence_band_eV": 5.1, "below_conduction_band_eV": 0.89}, {"charges": "0/-1", "above_valence_band_eV": 5.78, "below_conduction_band_eV": 0.21}, {"charges": "-1/-2", "above_valence_band_eV": 5.87, "below_conduction_band_eV": 0.12}], "capture_of_a_carrier": {"charge_before": 0, "captures": "hole", "zero_phonon_line_eV": 5.1, "relaxation_energy_eV": 0.8, "mean_phonon_energy_meV": 78, "huang_rhys_factor": 10.3, "classical_barrier_to_nonradiative_capture_eV": 5.79, "emission_peak_if_radiative_eV": 4.3, "emission_width_at_300_K_eV": 0.62}}}}, "agreement": "The functionals r²SCAN, HSE06 and DD-RSH-CAM agree that this defect can turn positive (a donor level), but not on whether it can also turn negative (an acceptor level): in r²SCAN it is stable at a charge of +1 and 0; in HSE06 at +1, 0 and −2; in DD-RSH-CAM at +1, 0, −1 and −2. A level counts here however deep it is, and needn't dope the crystal. Further charges may be stable in each. The one level that can be compared is (+1/0): HSE06 and DD-RSH-CAM put it 86% and 85% of the way up their gaps, and differ by 1% of the gap. Levels that aren't settled in r²SCAN are left out of this comparison, and may differ more. These results aren't independent: the hybrids start from r²SCAN's structures and spins, or from each other's, and try no other charge, and r²SCAN takes HSE06's band edges.", "formation_energy_from_the_elements_in_mid_gap": {"about": "The guest comes from its element at 0 K, and any atom that it replaces returns to its own, so no compound limits their chemical potentials. The Fermi level is in the middle of HSE06's gap, and each method has its own lowest charge there. The elements have r²SCAN's structures and magnetic orders in each method, but for weak moments and moves worth under 0.05 eV, and any change that r²SCAN found in a larger supercell is added in each. Unless it's noted otherwise, the r²SCAN and rev-vdW-DF2 values are VASP's, shifted by our DFT code's difference from it on single points in r²SCAN. The HSE06 value comes from the same code and supercells as its levels, with no dispersion forces. The rev-vdW-DF2 value comes from single points in VASP on r²SCAN's structures and spins, at each charge within 0.5 eV of the lowest in r²SCAN. HSE06's and rev-vdW-DF2's formation energies haven't been checked against measurements. HSE06's value rests on elemental Zr, and a hybrid is poorly suited to a metal with partly filled d bands.", "r²SCAN": {"program": "VASP, shifted towards our DFT code", "charge": 1, "energy_eV": 0.79}, "HSE06": {"program": "our DFT code", "charge": 1, "energy_eV": 0.78, "by_charge_with_fermi_level_at_valence_band_top_eV": {"+1": -1.84, "0": 2.68, "−2": 13.05}}, "rev-vdW-DF2": {"program": "VASP, shifted towards our DFT code", "charge": 1, "energy_eV": 1.0}, "agreement": {"on_the_sign": "they agree", "spread_eV": 0.22, "spread_as_percent_of_the_mean_size": 26}}, "explaining_quantities": {"about": "These are for the first supercell, and the charges that came out stable, except those whose energy is only an estimate. Each functional relaxes from the last one's structure, and stops once it's predicted to gain under 8 meV more (16 in r²SCAN, after its first step), so distances may be a few hundredths of an Å off its own minimum, or still the last one's. One k-point can split bonds that should be equal, by as much as 6% for a soft centre in a narrow gap, and so a splitting of that size doesn't show a real distortion. A guest's move off its site may be false too. Orbitals are Kohn–Sham ones at the supercell's one k-point, which misses the band edges, and count from that functional's own valence-band top with no correction for the cell's charge, so they aren't transition levels. The nearest atoms needn't all be bonded.", "host_band_edges_on_r²SCAN's_structure_with_the_mean_potentials_aligned": {"r²SCAN": {"valence_band_top_eV": 0.0, "conduction_band_bottom_eV": 4.48}, "HSE06": {"valence_band_top_eV": -0.63, "conduction_band_bottom_eV": 4.59}}, "host_static_permittivity_in_r²SCAN_principal_values": [8.0, 8.0, 9.3], "r²SCAN": {"moments_and_shares": "within VASP's atomic spheres", "nearest_atoms_of_the_replaced_atom_Å": {"N": [1.89, 1.89, 1.89, 1.89]}, "by_charge": {"+1": {"no_atom_moved_in_this_functional": true, "nearest_atoms_Å": {"N": [2.03, 2.04, 2.04, 2.06]}, "guest_off_its_site_Å": 0.07, "largest_move_of_a_host_atom_Å": 0.17, "the_cell's_moment_μB": 0, "highest_filled_orbital": {"eV": -0.25, "percent_on_the_guest": 0}, "lowest_empty_orbital": {"eV": 4.5, "percent_on_the_guest": 78}}, "0": {"is_settled": false, "nearest_atoms_Å": {"N": [2.05, 2.11, 2.14, 2.21]}, "guest_off_its_site_Å": 0.23, "largest_move_of_a_host_atom_Å": 0.27, "percent_of_the_trapped_carrier_on_the_guest": 80}}}, "HSE06": {"moments_and_shares": "Hirshfeld's and Voronoi's, in our DFT code", "nearest_atoms_of_the_replaced_atom_Å": {"N": [1.89, 1.9, 1.9, 1.9]}, "by_charge": {"+1": {"nearest_atoms_Å": {"N": [2.02, 2.03, 2.03, 2.06]}, "guest_off_its_site_Å": 0.07, "largest_move_of_a_host_atom_Å": 0.16, "the_cell's_moment_μB": 0, "highest_filled_orbital": {"eV": -0.25, "percent_on_the_guest": 0}, "lowest_empty_orbital": {"eV": 5.43, "percent_on_the_guest": 47}}, "0": {"nearest_atoms_Å": {"N": [2.03, 2.09, 2.12, 2.21]}, "guest_off_its_site_Å": 0.25, "largest_move_of_a_host_atom_Å": 0.26, "the_cell's_moment_μB": 1, "moment_on_the_guest_μB": 0.6, "highest_filled_orbital": {"eV": 4.08, "percent_on_the_guest": 54}, "lowest_empty_orbital": {"eV": 5.62, "percent_on_the_guest": 43}}, "-2": {"nearest_atoms_Å": {"N": [2.03, 2.14, 2.14, 2.35]}, "guest_off_its_site_Å": 0.42, "largest_move_of_a_host_atom_Å": 0.94, "the_cell's_moment_μB": 1, "moment_on_the_guest_μB": 0.51, "highest_filled_orbital": {"eV": 3.88, "percent_on_the_guest": 45}, "lowest_empty_orbital": {"eV": 5.61, "percent_on_the_guest": 31}}}}, "DD-RSH-CAM": {"moments_and_shares": "Hirshfeld's and Voronoi's, in our DFT code", "nearest_atoms_of_the_replaced_atom_Å": {"N": [1.89, 1.89, 1.9, 1.9]}, "by_charge": {"+1": {"nearest_atoms_Å": {"N": [2.02, 2.03, 2.03, 2.05]}, "guest_off_its_site_Å": 0.07, "largest_move_of_a_host_atom_Å": 0.16, "the_cell's_moment_μB": 0, "highest_filled_orbital": {"eV": -0.26, "percent_on_the_guest": 0}, "lowest_empty_orbital": {"eV": 6.46, "percent_on_the_guest": 45}}, "0": {"nearest_atoms_Å": {"N": [2.03, 2.1, 2.12, 2.22]}, "guest_off_its_site_Å": 0.24, "largest_move_of_a_host_atom_Å": 0.26, "the_cell's_moment_μB": 1, "moment_on_the_guest_μB": 0.62, "highest_filled_orbital": {"eV": 4.2, "percent_on_the_guest": 55}, "lowest_empty_orbital": {"eV": 6.62, "percent_on_the_guest": 41}}, "-1": {"nearest_atoms_Å": {"N": [2.14, 2.15, 2.15, 2.35]}, "guest_off_its_site_Å": 0.37, "largest_move_of_a_host_atom_Å": 0.35, "the_cell's_moment_μB": 2, "moment_on_the_guest_μB": 1.11, "highest_filled_orbital": {"eV": 4.48, "percent_on_the_guest": 50}, "lowest_empty_orbital": {"eV": 6.84, "percent_on_the_guest": 7}}, "-2": {"nearest_atoms_Å": {"N": [2.02, 2.14, 2.15, 2.36]}, "guest_off_its_site_Å": 0.42, "largest_move_of_a_host_atom_Å": 0.95, "the_cell's_moment_μB": 1, "moment_on_the_guest_μB": 0.53, "highest_filled_orbital": {"eV": 4.01, "percent_on_the_guest": 46}, "lowest_empty_orbital": {"eV": 6.55, "percent_on_the_guest": 30}}}}}, "structure": {"host": {"relaxed_in": "r²SCAN", "relaxed_by": "our DFT code", "cell": {"a": 10.019, "b": 6.231, "c": 7.364, "beta": 132.87}, "sites": [["Ga", "2a", 0, 0, 0], ["Al", "2a", 0.0854, 0, 0.6667], ["Al", "2a", 0.5012, 0, 0.0005], ["Al", "2a", 0.5827, 0, 0.666], ["Al", "4b", 0.2511, 0.2502, 0.5008], ["Al", "4b", 0.3348, 0.2494, 0.1681], ["N", "2a", 0.3109, 0, 0.0007], ["N", "2a", 0.3929, 0, 0.6667], ["N", "2a", 0.8052, 0, 1], ["N", "2a", 0.8928, 0, 0.6602], ["N", "4b", 0.0613, 0.2506, 0.5008], ["N", "4b", 0.1471, 0.2548, 0.1709]], "starting_structure": "an ordered model of a disordered alloy, made by putting other elements into a structure from the Materials Project or the Crystallography Open Database and relaxing it with the learned potential PET-OMat"}, "defect_in_r²SCAN": {"supercell_vectors_Å": [[-5.009, -6.231, -5.396], [5.009, -6.231, 5.396], [-5.01, -6.231, 5.398]], "the_16_nearest_atoms_from_the_guest_by_charge_Å": {"+1": [["N", 0.51, 1.7, -0.98], ["N", 0.58, -1.69, -0.99], ["N", 0.58, 0.0, 1.96], ["N", -2.06, 0.05, 0.02], ["N", 2.97, -0.03, 0.02], ["Ga", 2.48, 1.61, -0.94], ["Al", 2.49, 0.01, 1.85], ["Al", 2.49, -1.6, -0.93], ["Al", -0.07, -3.17, 0.0], ["Al", -0.09, -1.58, 2.75], ["Al", -0.06, 1.6, 2.75], ["Al", -0.06, -1.58, -2.76], ["Al", -0.08, 3.19, 0.0], ["Al", -0.09, 1.6, -2.77], ["Al", -2.62, 0.01, 1.83], ["Ga", -2.63, -1.58, -0.93]], "0, not settled": [["N", 0.38, 1.72, -1.05], ["N", 0.46, -0.09, 2.06], ["N", 0.46, -1.83, -1.01], ["N", -2.21, -0.01, 0.02], ["N", 2.8, -0.1, 0.02], ["Ga", 2.32, 1.56, -0.94], ["Al", 2.33, -0.06, 1.88], ["Al", 2.32, -1.68, -0.94], ["Al", -0.23, 3.13, -0.01], ["Al", -0.21, 1.5, 2.76], ["Al", -0.25, 1.54, -2.78], ["Al", -0.21, -1.66, -2.73], ["Al", -0.24, -1.65, 2.76], ["Al", -0.22, -3.22, -0.01], ["Al", -2.75, 1.51, -0.91], ["Al", -2.75, -0.05, 1.8]]}}}, "notes": {"on all the methods": ["Charges from +1 to −3 were calculated, in a supercell of 64 atoms whose images lie 9.6 Å apart. There, at one mean-value k-point, away from Γ, VASP relaxed 99 defect structures with PBEsol, and then, with r²SCAN, the best at each charge that the defect held. A relaxation stops, often at its first step in the second functional, once it is predicted to gain under 4 meV more in the first or 8 meV in the second (16 after its first step), and that gain is counted. One that runs out of steps may have up to 50 meV left. The size correction (after Kumagai and Oba) uses a static permittivity of 8.0 to 9.3 by axis. Of the structures in PBEsol, 4 began from random distortions on the reported site, at a charge of +1. Where PBEsol left other forms near the best there, the lowest few were relaxed in r²SCAN too. Last, three in PBEsol began from the best structure of a nearby charge. That stage found no clearly lower state that is counted. Each of three sites of Al had its own search through the charges. The numbers here are for the site Al5, on which the defect costs least in r²SCAN, to within 0.05 eV, at a charge of 0. Of the five sites that Al has, only three were calculated.", "The levels on the other sites are only for information, and are from r²SCAN's energies in the first supercell, counted from HSE06's valence-band top. On Al3 it costs 0.01 eV more in mid-gap, and has (+1/0) at 4.03 eV. On Al4 it costs 0.03 eV more in mid-gap, and has (+1/0) at 4.09 eV.", "Only the nearest neighbours are listed, so longer bonds may be left out.", "An element's sites are numbered in the order in which the structure lists them.", "Every value leaves out spin–orbit coupling, which in r²SCAN hardly changes the host's gap.", "The host was relaxed with its symmetry kept. On a coarser k-mesh that both codes took, VASP's gap with the supercell's PAW files differs from our DFT code's in HSE06 by −0.008 eV (−0.2%), and in DD-RSH-CAM by −0.045 eV (−0.7%). The conduction-band bottom is set by our DFT code's gap, so depths below it from VASP's cells would change by as much against VASP's own.", "DD-RSH-CAM's share of exact exchange comes from the electronic permittivity in r²SCAN, and wasn't made self-consistent. Fitted to the screening in the random-phase approximation on r²SCAN's bands, its inverse range is 1.44 Å⁻¹.", "The search can still miss a lower structure. In 91 settled defects of a random sample, twelve further random starting structures at each charge that they held lowered the least energy at some Fermi level by over 0.1 eV in 11, in r²SCAN's first supercell. The median of those falls was 0.4 eV (17% of the gap), and the largest 1.9 eV. Counting unstable charges too, 27 of 424 states fell by over 0.1 eV. This record's values include no such further random structures.", "To scale any error here, 0.1 eV is 1.9% of this crystal's gap in HSE06. The tests and other runs of ours that the methods' notes cite mostly used earlier builds of the programs."], "on r²SCAN": ["Aligned by the mean electrostatic potential, HSE06's valence-band top lies 0.63 eV below r²SCAN's, and its conduction-band bottom 0.11 eV above r²SCAN's, whose gap is 4.48 eV with the supercell's settings. Unless it is said below, a deep level stays put while those edges move, so its depth changes by that edge's shift.", "With r²SCAN, VASP also relaxed the states that are stable or nearly so in a larger supercell, of 128 atoms whose images lie 11.8 Å apart, and corrected them likewise. That changed their energies by +0.02 eV at +1 and +0.03 eV at 0 with the electron trapped. The results include those changes, while the structures and the relaxation that follows a capture are the first cell's. Any other charge takes the change of the nearest one that was repeated without a trapped carrier. Counting from the valence-band top, the first cell alone gave (+1/0) at 4.07 eV. Not all of that is settled.", "It isn't known whether the defect can turn negative.", "At a charge of +1, it has 4 N at 2.03 to 2.06 Å, where Al had 4 N at 1.89 Å. At a charge of 0 the defect has the localised electron. 80% of its orbital is on one Zr. The Zr's 5 bonds to N, of 2.03 to 2.97 Å, change by between −0.17 and +0.15 Å.", "These energies put the crystal 2 meV per atom above its competing phases of other formulas, which is within the functional's error, so it is taken as level with them, which narrows the chemical potentials' range or fixes them.", "The following capture's numbers are only for information, and aren't settled, since the energy of one of its two charges isn't. At a charge of 0 the defect can capture a hole from the valence-band top, which frees 4.08 eV. The atoms then move, by 1.8 amu^½ Å in mass-weighted distance, and give 0.76 eV to phonons, so the emission peaks at 3.32 eV. Of that relaxation, 0.25 eV is the correction for the cell's size, mostly for the ions' polarisation beyond it. The motion and its forces are only those within the cell. By the forces that set off that motion, the phonons' mean energy is 78 meV, and so the Huang–Rhys factor is 9.7. That makes the band 0.57 eV wide at half its height in the cold, and 0.60 eV at 300 K. The two states' parabolas cross 3.6 eV up, which is the classical barrier to capture without light. Any error in HSE06's gap passes into these energies.", "Where Zr has a partly filled d or f shell, its levels are less sure, since r²SCAN misplaces such a shell.", "At a charge of 0 the electron settles deeply on Zr, whose empty levels r²SCAN may put far too low, so that charge's energy and levels aren't settled.", "These numbers aren't settled, and are only for information. With the Fermi level at the valence-band top, the formation energy came out at 2.91 eV at a charge of 0. A localised carrier's energy is from an orbital of the distorted cell without it, and moves with its band edge from r²SCAN to HSE06. Counted from the valence-band top, the runs put the level (+1/0) at 4.08 eV.", "With the Fermi level at the valence-band top, the formation energy is 19.99 eV at a charge of −3. By these runs that charge is never stable, and in a larger cell the defect may not keep it.", "N₂ is taken as no richer than at 1000 K and 1 bar, and all else is at 0 K. With the Fermi level less than 1.17 eV above the valence-band top its energy is below zero, so it would form until it had pushed the Fermi level back.", "HSE06 often makes so wide a gap too narrow, by a few tenths of an eV or, in the widest, by over 2 eV, so levels may lie further from one edge or both than is given, and one just inside the true gap may be missed. The edges' error also passes into the formation energies of charged states, and of those with a shallow or localised carrier.", "The chemical potentials rest on energies at 0 K in r²SCAN, by our DFT code, of the elements, the host and any competing phases, each relaxed within its symmetry and searched for lower magnetic states in small cells. Those phases were picked from lists of known and predicted crystals by earlier calculations and learned potentials' estimates, so one may have been missed. Unmeasured cells that seem to be only the host with a little of the guest weren't counted.", "The formation energy depends only on the difference between the two chemical potentials, and other pairs may give the same."], "on HSE06": ["Our DFT code then relaxed the perfect cell and six of the defect's structures in HSE06, on the same lattice. The perfect cell's atoms moved by up to 0.01 Å, which gained 0.01 eV, and the defect's structures were given the same moves beforehand. The valence-band top and the gap of 5.23 eV are HSE06's by our DFT code for the crystal's own cell, whose atoms were relaxed likewise, but on a k-mesh and with its symmetry kept. That hardly changed the gap.", "At each structure's end our DFT code searched for a lower electronic state, with the net spin free. The atoms were held in that search, so it can miss a state that is lower only once they have moved. For the states that count it found none more than 0.03 eV lower.", "With r²SCAN, VASP also relaxed the states that are stable or nearly so in a larger supercell, of 128 atoms whose images lie 11.8 Å apart, and corrected them likewise. That changed their energies by +0.02 eV at +1 and +0.03 eV at 0. HSE06 wasn't run in that cell, and its energies at those charges are given the same changes. Any other charge takes the change of the nearest one that was repeated without a trapped carrier. Where its own electron is spread and not trapped, that state takes the change of the one without it.", "As the Fermi level rises through the gap, the defect's charge goes from +1 to 0, then −2. (+1/0) lies 4.52 eV above the valence-band top and 0.71 eV below the conduction-band bottom. (0/−2) lies 5.18 eV above the valence-band top and 0.05 eV below the conduction-band bottom. It takes more than one electron at once, but there the charge −1 lies 0.00 eV higher, so near that a negative U isn't shown.", "Counting from the valence-band top, the study from r²SCAN's energies, in the same gap, has (+1/0) at 4.08 eV. That study's energy at a charge of 0 isn't plain r²SCAN's, whose self-interaction tends to spread a carrier. The trapped electron's energy is taken from its orbital, as calculated in the same structure without that carrier. Not all of that study's levels are settled.", "At a charge of +1, it has 4 N at 2.02 to 2.06 Å, where Al had 4 N at 1.89 Å. At a charge of 0, with one unpaired electron and 60% of the atoms' spin on one Zr, it has 4 N at 2.03 to 2.21 Å, where Al had 4 N at 1.89 Å. At a charge of −2, with one unpaired electron and 51% of the atoms' spin on one Zr, it has 4 N at 2.03 to 2.35 Å, where Al had 4 N at 1.89 Å, and lies 0.4 Å off the site, and one N atom has moved 0.9 Å off its site.", "The defect's own relaxation in HSE06 gained 0.00 eV at +1, 0.01 eV at 0, 0.06 eV at −1, 0.01 eV at −2 and 0.02 eV at −3. With self-interaction taken out, the study in r²SCAN traps an electron 1.15 eV from the conduction-band bottom, at a charge of 0. Methods can differ by half an eV or more on such a carrier, even on one structure.", "At a charge of 0 the defect can capture a hole from the valence-band top, which frees 4.52 eV. The atoms then move, by 1.9 amu^½ Å in mass-weighted distance, and give 0.77 eV to phonons, so the emission peaks at 3.75 eV. Of that relaxation, 0.25 eV is the correction for the cell's size, mostly for the ions' polarisation beyond it. The motion and its forces are only those within the cell. By the forces that set off that motion, the phonons' mean energy is 76 meV, and so the Huang–Rhys factor is 10. That makes the band 0.57 eV wide at half its height in the cold, and 0.60 eV at 300 K. The two states' parabolas cross 4.6 eV up, which is the classical barrier to capture without light. Any error in HSE06's gap passes into these energies. Stiff modes rule the phonons' mean energy, so the Huang–Rhys factor is a lower bound. This isn't the light of a transition within Zr's own d or f shells, which wasn't calculated. This hybrid's light, as it's calculated here, wasn't checked against measurement.", "Where Zr has a partly filled d or f shell, its levels are less sure, since its starting structures and spins come from semilocal functionals, and a hybrid too can misplace such a shell. That near the conduction-band bottom, and at so high a charge, (0/−2) may not lie in the gap at all, given the error of the correction for the cell's size.", "No starting structure put a second electron into the first one's distortion, so a state with two may lie lower than any here, which would deepen its level or add one.", "HSE06 often makes so wide a gap too narrow, by a few tenths of an eV or, in the widest, by over 2 eV, so levels may lie further from one edge or both than is given, and one just inside the true gap may be missed."], "on DD-RSH-CAM": ["Our DFT code then relaxed the perfect cell and eight of the defect's structures in DD-RSH-CAM, on the same lattice. The perfect cell's atoms moved by up to 0.01 Å, which gained 0.00 eV, and the defect's structures were given the same moves beforehand. The valence-band top and the gap of 5.99 eV are DD-RSH-CAM's by our DFT code for the crystal's own cell, whose atoms were relaxed likewise, but on a k-mesh and with its symmetry kept. That hardly changed the gap. DD-RSH-CAM's share of exact exchange falls from 100% at short range to 23% at long range, which is the inverse of the crystal's electronic permittivity, and is half way between at 0.3 Å.", "At each structure's end our DFT code searched for a lower electronic state, with the net spin free. The atoms were held in that search, so it can miss a state that is lower only once they have moved. For the states that count it found none more than 0.03 eV lower.", "With r²SCAN, VASP also relaxed the states that are stable or nearly so in a larger supercell, of 128 atoms whose images lie 11.8 Å apart, and corrected them likewise. That changed their energies by +0.02 eV at +1 and +0.03 eV at 0. DD-RSH-CAM wasn't run in that cell, and its energies at those charges are given the same changes. Any other charge takes the change of the nearest one that was repeated without a trapped carrier. Where its own electron is spread and not trapped, that state takes the change of the one without it.", "As the Fermi level rises through the gap, the defect's charge goes from +1 to 0, then −1, then −2. (+1/0) lies 5.10 eV above the valence-band top and 0.89 eV below the conduction-band bottom. (0/−1) lies 5.78 eV above the valence-band top and 0.21 eV below the conduction-band bottom. (−1/−2) lies 5.87 eV above the valence-band top and 0.12 eV below the conduction-band bottom.", "Counting from the valence-band top, the study from r²SCAN's energies, in HSE06's gap of 5.2 eV, has (+1/0) at 4.08 eV. That puts (+1/0) 1.15 eV below HSE06's conduction-band bottom. That study's energy at a charge of 0 isn't plain r²SCAN's, whose self-interaction tends to spread a carrier. The trapped electron's energy is taken from its orbital, as calculated in the same structure without that carrier. Not all of that study's levels are settled.", "At a charge of +1, it has 4 N at 2.02 to 2.05 Å, where Al had 4 N at 1.89 Å. At a charge of 0, with one unpaired electron and 62% of the atoms' spin on one Zr, it has 4 N at 2.03 to 2.22 Å, where Al had 4 N at 1.89 Å. At a charge of −1, with two unpaired electrons and 55% of the atoms' spin on one Zr, it has 4 N at 2.14 to 2.35 Å, where Al had 4 N at 1.89 Å, and lies 0.4 Å off the site. At a charge of −2, with one unpaired electron and 52% of the atoms' spin on one Zr, it has 4 N at 2.02 to 2.36 Å, where Al had 4 N at 1.89 Å, and lies 0.4 Å off the site, and one N atom has moved 0.9 Å off its site.", "The defect's own relaxation in DD-RSH-CAM gained 0.01 eV at +1, 0.01 eV at 0, 0.08 eV at −1, 0.01 eV at −2 and 0.03 eV at −3. With self-interaction taken out, the study in r²SCAN traps an electron 1.15 eV from the conduction-band bottom, at a charge of 0. Methods can differ by half an eV or more on such a carrier, even on one structure.", "At a charge of 0 the defect can capture a hole from the valence-band top, which frees 5.10 eV. The atoms then move, by 1.9 amu^½ Å in mass-weighted distance, and give 0.80 eV to phonons, so the emission peaks at 4.30 eV. Of that relaxation, 0.25 eV is the correction for the cell's size, mostly for the ions' polarisation beyond it. The motion and its forces are only those within the cell. By the forces that set off that motion, the phonons' mean energy is 78 meV, and so the Huang–Rhys factor is 10. That makes the band 0.59 eV wide at half its height in the cold, and 0.62 eV at 300 K. The two states' parabolas cross 5.8 eV up, which is the classical barrier to capture without light. Any error in DD-RSH-CAM's gap passes into these energies. Stiff modes rule the phonons' mean energy, so the Huang–Rhys factor is a lower bound. This isn't the light of a transition within Zr's own d or f shells, which wasn't calculated. This hybrid's light, as it's calculated here, wasn't checked against measurement.", "Where Zr has a partly filled d or f shell, its levels are less sure, since its starting structures and spins come from semilocal functionals, and a hybrid too can misplace such a shell. That near the conduction-band bottom, and at so high a charge, (−1/−2) may not lie in the gap at all, given the error of the correction for the cell's size.", "No starting structure put a second electron into the first one's distortion, so a state with two may lie lower than any here, which would deepen its level or add one.", "The charge −1 is stable by only 0.04 eV, which is within this method's error, so it may not be stable at all."]}, "run_times": ["HSE06 single point, with a search for lower states, in our DFT code, 2 runs (64 atoms): 75 to 99 s each on 8 vCPUs (AMD EPYC, Intel Xeon).", "HSE06 relaxation, with a search for lower states, in our DFT code, 7 runs (64 atoms): 53 to 623 s each on 8 vCPUs (AMD EPYC, Intel Xeon).", "HSE06 band edges of the host in our DFT code (16 atoms): 16 s on 16 vCPUs (AMD EPYC).", "HSE06 relaxation of the host's own cell in our DFT code (16 atoms): 155 s on 8 vCPUs (Intel Xeon).", "HSE06 band edges of the host in our DFT code (16 atoms): 84 s on 8 vCPUs (Intel Xeon).", "DD-RSH-CAM single point, with a search for lower states, in our DFT code, 2 runs (64 atoms): 98 to 124 s each on 8 vCPUs (AMD EPYC, Intel Xeon).", "DD-RSH-CAM relaxation, with a search for lower states, in our DFT code, 9 runs (64 atoms): 70 to 2,214 s each on 8 vCPUs (AMD EPYC, Intel Xeon).", "DD-RSH-CAM band edges of the host in our DFT code (16 atoms): 28 s on 16 vCPUs (AMD EPYC).", "DD-RSH-CAM relaxation of the host's own cell in our DFT code (16 atoms): 94 s on 8 vCPUs (AMD EPYC).", "DD-RSH-CAM band edges of the host in our DFT code (16 atoms): 79 s on 8 vCPUs (AMD EPYC).", "HSE06 single point of a reference in our DFT code, 2 runs (1 to 2 atoms): 12 to 71 s each on 8 vCPUs (AMD EPYC, Intel Xeon).", "r²SCAN single point, with a search for lower states, in our DFT code, 3 runs (64 atoms): 20 to 54 s each on 8 vCPUs (AMD EPYC, Intel Xeon).", "r²SCAN single point of a reference in our DFT code, 2 runs (1 to 2 atoms): 3 to 12 s each on 8 vCPUs (AMD EPYC, Intel Xeon)."]}